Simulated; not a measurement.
{"formula": "La2IrZn", "space_group": "Amm2", "property": "Mössbauer parameters", "of": {"nucleus": "193Ir"}, "method": {"name": "r²SCAN", "program": "dft", "known_error": "These runs use's own PAW data, which differ from the ground state's."}, "notes": ["Spin–orbit coupling is left out, which can move the gradients at and beside Ir. In our tests it moved some heavy elements' by next to nothing, and Bi's in Bi₂Se₃ by over half.", "Where the asymmetry is near 1, the signs and Vzz's axis say little."], "structure": {"cell": {"a": 4.519, "b": 4.103, "c": 11.123}, "sites": [["La", "2a", 0, 0, 0], ["La", "2b", 0.5, 0, 0.2716], ["Ir", "2a", 0, 0, 0.6951], ["Zn", "2b", 0.5, 0, 0.5672]], "relaxed_in": "r²SCAN", "starting_structure": "a calculated one from the Alexandria database"}, "values": {"sites": {"Ir": {"isomer_shift_mm_per_s": 1.97, "quadrupole_splitting_mm_per_s": 4.1, "Vzz_1e21_V_per_m2": 23.7, "asymmetry": 0.87, "Vzz_axis": "along b"}}}, "ground_state": {"method": "r²SCAN", "program": "dft", "energy_above_hull_meV_per_atom": 52, "magnetic_order": "none"}, "notes_on_the_results": {"notes": ["The parameters are for atoms at rest. Velocities are for the γ ray of 73 keV. The splitting has the sign of eQVzz, for the ground level's tabulated quadrupole moment Q of +751 mb (Stone, IAEA, INDC(NDS)-0833, 2021).", "By Löwdin's projections in the DFT code, Ir's d orbitals hold 8.19 electrons, and dxy + dx²−y² − (dxz + dyz)/2 − dz² is −0.02, with z along the axis of Vzz. These counts move charge from anions to cations, so they compare only between sites with like neighbours, and to about 0.03 electron. A positive imbalance makes Vzz more positive, but uneven p orbitals, which aren't counted, often outweigh it.", "The isomer shift is against Ir metal, from the density at the nucleus by a straight line that is fitted to the measured shifts of 7 sites. So few sites make the known error itself unsure, and five of them are complex ions, which we calculated in salts of our own choice.", "The remaining notes are on the crystal's structure and ground state.", "Another structure of this formula, one from Alexandria in space group P2_1/m, lies 37 meV per atom below the crystal."]}, "run_times": {"this_property": ["r²SCAN single point with electric field gradients (4 atoms, 9,600 k-points): 87 s on 16 vCPUs (Intel Xeon).", "r²SCAN single point with electric field gradients on a coarser k-mesh as a check (4 atoms, 3,900 k-points): 57 s on 4 vCPUs (Intel Xeon).", "r²SCAN single point (4 atoms, 2,112 k-points): 1.7 min on 4 vCPUs (Intel Xeon).", "Together these used 34 vCPU-minutes."]}}